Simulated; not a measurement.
{"formula": "Ga1.5Co0.5O3", "space_group": "C2/m", "property": "random alloy", "of": {"alloy": "(Ga1-xCox)2O3", "x": 0.25}, "method": {"name": "r²SCAN on a special quasirandom cell of 60 atoms, at 0 K and without the entropy of mixing; the gap is HSE06's without spin–orbit coupling, from that cell's highest filled level to its lowest empty one", "program": "The DFT code, and icet 4.0 for the arrangement", "known_error": "In our tests on 44 magnetic insulators of 3d metals, HSE06 missed the measured gap, mostly an edge of absorption, by 0.7 eV on average, and was usually too wide."}, "notes": ["The gap is that of one small arrangement, whose outermost levels may lie on a few atoms, so it can differ in a larger cell.", "Without a U, r²SCAN's gap in a compound with moments on an open d shell can be several times too narrow, or missing.", "HSE06 can hold up the moments of an open d shell, and open a false gap in a compound that is really a metal, or make a real gap far too wide.", "r²SCAN can choose the wrong magnetic order for an end member, or give one to a crystal that really has none.", "The distances are means over each shared site's 4 or 6 nearest atoms.", "Co is spread evenly over 2 kinds of site, though real atoms may prefer one."], "values": {"band_gap_eV": 3.08, "mixing_energy_meV_per_atom": 24.1, "interaction_parameter_eV_per_shared_site": 0.322, "formation_energy_eV_per_atom": -1.849, "net_spin_moment_μB_per_atom": null, "mean_sizes_of_spin_moments_in_atomic_spheres_μB": {"Co": 1.4, "O": 0.07}, "density_g_per_cm3": 5.86, "volume_Å3_per_atom": 10.32, "volume_above_vegards_law_percent": 0.4, "mean_nearest_neighbour_distances_Å": {"Ga–O": 1.93, "Co–O": 1.9}}, "structure": {"cell": {"a": 12.128, "b": 3.017, "c": 5.818, "beta": 104.12}, "sites": [[{"Ga": 0.75, "Co": 0.25}, "4i", 0.0934, 0, 0.2994], [{"Ga": 0.75, "Co": 0.25}, "4i", 0.3413, 0, 0.1805], ["O", "4i", 0.1664, 0, 0.6146], ["O", "4i", 0.1732, 0, 0.0609], ["O", "4i", 0.4961, 0, 0.7545]], "relaxed_in": "r²SCAN", "starting_structure": "one between the relaxed Ga2O3 and Co2O3, both begun in the structure of Ga2O3, which is a measured one from the Crystallography Open Database"}, "ground_state": {"method": "r²SCAN", "program": "dft", "energy_above_hull_meV_per_atom": 48}, "notes_on_the_results": {"notes": ["Among measured and predicted phases the hull is of Ga2O3 (C2/m) and Co2O3 (R-3c), and lies 24 meV per atom below the end members in this structure, from which the mixing energy is taken.", "The cell's spins were started in the antiferromagnetic order that was found for Co2O3. No other start was tried, so a lower state may exist, and a real alloy's spins may be disordered. The mixing energy is taken from each end member's own lowest state, which for Ga2O3 has no moments.", "The cell's net moment of 0.20 μB per atom doesn't count as a value, since it depends on how this one arrangement shares the atoms between the two directions of spin.", "The structure is the supercell's average, in Ga2O3's symmetry, and the atoms lie up to 0.11 Å from its sites. A learned potential took the relaxation's first steps, and DFT finished it.", "The formation energy is relative to ferromagnetic fcc Co (lower in r²SCAN than its usual form), α-Ga and O₂ molecules."]}, "run_times": {"this_property": ["r²SCAN single point, 2 runs (10 atoms): 12 s (405 k-points) and 21 s (96 k-points, spin-polarised) on 4 vCPUs (Intel Xeon).", "r²SCAN relaxation (10 atoms, 96 k-points, 6 steps): 25 s on 4 vCPUs (Intel Xeon).", "r²SCAN single point with band energies, 3 runs (10 atoms, 96 k-points): from 13 s (bands at 34 k-points) to 35 s (bands at 179 k-points) on 4 vCPUs (Intel Xeon), summing to 63 s.", "The learned potential PET-OMat, first guess at the structure, which DFT may not use (10 atoms): 10 s on 4 vCPUs (AMD EPYC).", "r²SCAN single point, 14 runs (10 atoms): from 6 s (200 k-points, light settings) to 32 s (200 k-points, spin-polarised, light settings) on 4 vCPUs (Intel Xeon), summing to 4.3 min.", "r²SCAN single point, 25 runs (spin-polarised): from 6 s (20 atoms, 100 k-points, light settings) to 2.8 min (60 atoms, 72 k-points) on 16 vCPUs, summing to 7.7 min.", "r²SCAN relaxation, 5 runs (spin-polarised): from 17 s (20 atoms, 96 k-points, 7 steps) to 4.3 min (60 atoms, 36 k-points, 5 steps) on 16 vCPUs, summing to 6.0 min.", "r²SCAN single point with band energies, 5 runs (spin-polarised): from 18 s (20 atoms, 240 k-points, bands at 15 k-points) to 12 min (60 atoms, 72 k-points, bands at 157 k-points) on 16 vCPUs, summing to 23 min.", "The learned potential PET-OMat, relaxations of the shaken end members, with the choice of their supercell (60 atoms): 40 s on 4 vCPUs (Intel Xeon).", "icet and the learned potential PET-OMat, search for a special quasirandom structure, and its relaxation to start DFT from (60 atoms): 45 s on 4 vCPUs (Intel Xeon).", "HSE06 single point with band energies (60 atoms, 12 k-points, bands at 3 k-points, spin-polarised): 3.6 min on 32 vCPUs (Intel Xeon).", "Together these used 12 vCPU-hours.", "Its runs, timed or not, include those on its pure end members."]}}